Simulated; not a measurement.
{"material": "amorphous Si₄₁C₂₅B₂₃H₁₁ at 2.275 g/cm³", "nominal_atomic_percent": {"B": 23.0, "C": 25.0, "H": 11.0, "Si": 41.0}, "how_its_cells_were_made": "Learned potentials (NEPs) cooled 6 melts of about 108 atoms (starting temperature 2900 to 3400 K) at 6.2 to 30 K/ps, at the stated density. Of several coolings of each, the amorphous one of lowest energy was annealed by the learned potential PET-MAD. The amorphous ones were 2 from NEP89 and 4 from the NEP fitted to PBEsol. VASP, in r²SCAN+rVV10 without spin, then relaxed each glass's atoms at 0 K. Springs hindered gas molecules from forming while it was hot. The density is an input. So fast a quench leaves far more dangling bonds than a real film has, and the composition may really crystallise or unmix.", "cell": "Number 1 of 6. One cell's values scatter about the glass's.", "atoms_in_the_cell": {"B": 24, "C": 27, "H": 12, "Si": 44}, "structure": {"method": "A learned potential's quench, last relaxed in r²SCAN+rVV10 by our DFT code.", "cubic_cell_side_angstrom": 11.016, "positions_angstrom": {"B": [[8.98, 8.09, 10.3], [0.6, 4.19, 2.8], [9.99, 5.91, 3.29], [9.12, 5.66, 1.79], [0.84, 3.96, 8.88], [7.76, 2.81, 5.19], [0.97, 1.84, 3.56], [5.45, 4.67, 3.58], [9.68, 4.18, 3.2], [3.36, 1.76, 7.4], [10.45, 3.29, 1.77], [5.27, 4.39, 5.93], [10.24, 2.76, 5.02], [0.82, 5.84, 2.68], [9.29, 5.15, 10.23], [9.26, 6.61, 0.21], [10.47, 6.76, 1.8], [8.29, 3.82, 10.49], [2.14, 10.99, 8.19], [8.62, 4.27, 8.85], [4.65, 10.65, 7.88], [9.39, 4.21, 0.78], [4.75, 9.86, 2.62], [10.4, 5.12, 8.88]], "C": [[9.92, 6.83, 4.67], [0.33, 9.48, 3.46], [6.94, 8.21, 5.98], [3.36, 9.27, 2.53], [2.55, 10.75, 5.0], [0.71, 0.05, 7.52], [8.18, 8.07, 8.9], [0.01, 1.39, 4.72], [7.53, 1.26, 5.76], [2.45, 2.48, 6.36], [1.89, 6.73, 3.55], [5.41, 10.5, 4.03], [1.65, 3.27, 3.58], [1.18, 8.31, 6.14], [10.65, 6.26, 7.77], [2.47, 5.54, 6.58], [8.91, 3.09, 4.1], [3.21, 9.82, 7.79], [2.81, 1.3, 8.86], [10.69, 3.86, 6.09], [1.58, 0.98, 2.35], [8.62, 0.14, 3.21], [4.33, 4.66, 4.64], [4.11, 7.86, 5.51], [4.63, 0.98, 6.84], [9.53, 9.82, 5.73], [6.64, 3.64, 6.06]], "H": [[6.7, 1.98, 8.34], [6.14, 5.65, 3.47], [7.21, 8.99, 1.83], [7.75, 7.07, 8.73], [5.15, 1.16, 1.5], [5.96, 7.9, 3.47], [5.77, 3.7, 2.95], [5.54, 9.69, 1.74], [6.49, 1.77, 3.34], [3.76, 10.4, 10.66], [5.46, 7.86, 8.11], [5.78, 9.92, 7.87]], "Si": [[3.89, 6.28, 9.58], [1.72, 2.44, 9.92], [2.0, 10.29, 3.2], [5.58, 8.7, 4.66], [1.2, 6.61, 0.62], [7.79, 4.74, 7.11], [3.13, 3.15, 4.7], [6.24, 1.94, 6.91], [1.39, 0.92, 5.92], [4.3, 0.42, 9.72], [7.32, 9.18, 7.58], [10.14, 3.26, 7.84], [8.59, 8.29, 4.95], [3.15, 6.21, 4.92], [0.5, 1.76, 0.91], [10.06, 7.9, 8.43], [2.05, 4.96, 10.18], [3.85, 3.66, 0.56], [2.71, 8.25, 8.85], [5.43, 7.22, 6.74], [6.99, 0.56, 4.08], [8.3, 9.32, 2.78], [10.16, 10.77, 4.26], [10.93, 9.44, 6.9], [10.06, 9.64, 11.02], [4.71, 5.96, 0.84], [2.83, 9.16, 6.06], [5.45, 1.84, 0.19], [1.42, 6.89, 7.34], [7.5, 5.44, 0.59], [4.2, 0.53, 5.02], [8.87, 1.94, 2.54], [10.36, 8.75, 2.06], [7.86, 2.09, 0.37], [9.76, 0.82, 10.54], [4.19, 5.23, 7.44], [8.52, 0.01, 6.75], [10.17, 0.96, 8.2], [9.85, 5.6, 6.15], [0.59, 7.84, 4.46], [2.9, 7.54, 2.09], [1.45, 3.97, 6.88], [0.76, 8.39, 10.12], [2.83, 2.43, 2.36]]}}, "density": {"method": "It's an input.", "g_per_cm3": 2.28}, "pressure": {"method": "The static pressure at that density, in r²SCAN+rVV10 by our DFT code.", "known_error": "It was within 1.5 GPa of VASP's in 19 films. It depends on the quench, and isn't a prediction of a deposited film's stress.", "gpa": -5.1}, "thermal_conductivity": {"method": "Calculated by the harmonic theory of Allen and Feldman, in r²SCAN+rVV10 without spin, by our plane-wave PAW DFT code. That relaxed the cell's atoms again at its volume, to 0.003 eV/Å, and found its force constants by perturbation theory, at 500 eV and the k-point (¼, ¼, ¼). They were interpolated to 4×4×4 wavevectors, with the long-ranged forces of the Born charges. A mode's diffusivity sums its couplings to the others by the heat flux, and we gave that sum's delta function a Gaussian's standard deviation of 1.6 meV, which is four spacings of the lower half of the modes. The modes have Bose–Einstein statistics, and the structure is frozen at every temperature. Anharmonicity, the long free paths of sound waves, any electrons' heat and a film's interfaces are left out.", "known_error": "It failed its check, and can read far too low. For 17 films of silicon nitride, silicon and carbon at room temperature, it gave a median 0.7 of the measured value, and 0.4 to 1.0 for eight in ten. It told them apart no better than one constant does. Hydrogenated silicon came out at a third of the measured value, and a bulk diamond-like carbon at under a tenth. Three carbon films read 0.8 to 1.5 at room temperature, and 0.4 to 0.9 at 100 K.", "cautions": ["Some of these results are doubtful; see the notes after them."], "at_300_k_w_per_m_k": 0.829, "along_x_y_and_z_at_300_k_w_per_m_k": [0.824, 0.94, 0.724], "by_temperature_w_per_m_k": {"100 K": 0.371, "150 K": 0.554, "200 K": 0.681, "250 K": 0.768, "300 K": 0.829, "400 K": 0.905, "500 K": 0.946, "600 K": 0.971}, "notes_on_the_results": {"cautions": ["In this cell, halving or doubling the Gaussian changes the value at 100 K by 15%."]}}, "dielectric_response": {"method": "Perturbation theory in r²SCAN+rVV10 by our DFT code, on a shifted 2×2×2 mesh, with the ions' part from the harmonic modes at Γ. One soft mode can dominate that part in a cell.", "known_error": "These weren't checked against measurements, and defect levels in a quenched cell's gap can inflate them. In 16 cells the electronic constant was a median 7% above that of a method in VASP, and the static one 11%.", "electronic_dielectric_constant": 14.7, "static_dielectric_constant": 20.7, "mean_born_charges_e": {"B": 0.46, "C": -2.75, "H": -0.61, "Si": 1.61}}, "run_times": ["r²SCAN+rVV10 relaxation, perturbation theory with a field and Allen–Feldman sums in our DFT code (107 atoms): 680 s on 16 vCPUs (AMD EPYC)."]}